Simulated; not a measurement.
{"formula": "Pu2Ti2O7", "space_group": "C2/m", "property": "Bader charges", "method": {"name": "r²SCAN+U (U = 1 eV on Pu and 1.4 eV on Ti), with Bader's analysis of the density", "program": "our DFT code", "known_error": "In our tests on over 100 crystals, our DFT code's and VASP's mean charges of an element differed by 0.01 e in the median, and by about 0.3 e at most, in perchlorates, where our DFT code's match a calculation with all the electrons."}, "notes": ["Sites are numbered by element in the order of the structure's list, and are given only where an element's atoms differ by 0.05 e or more.", "A Bader charge is not an oxidation state: in a salt it's usually smaller, and in an alloy it also counts how the atoms share the space.", "Our own script averages the atoms' charges, and gives any maximum of the density on a bond between two like atoms of a non-metal or metalloid to those atoms.", "The values leave out spin–orbit coupling.", "The remaining notes are on the crystal's structure and ground state.", "With spin–orbit coupling a gap in r²SCAN+U is usually too narrow, so it needn't be nearer the real one than the gap without.", "r²SCAN+U can choose the wrong magnetic order, or give one to a crystal that really has none."], "caution": "The crystal's structure or ground state is in some doubt; see the notes after the results.", "values": {"mean_charges_e": {"Pu": 2.18, "Ti": 2.3, "O": -1.28}, "charges_of_unlike_sites_e": {"O1": -1.23, "O2": -1.3, "O3": -1.28}, "mean_basin_volumes_Å3": {"Pu": 19.8, "Ti": 8.1, "O": 17.1}}, "structure": {"cell": {"a": 7.089, "b": 9.72, "c": 5.211, "beta": 102.03}, "sites": [["Pu", "4g", 0, 0.3088, 0], ["Ti", "4i", 0.2354, 0, 0.4058], ["O", "2c", 0, 0, 0.5], ["O", "4i", 0.4116, 0, 0.7201], ["O", "8j", 0.2381, 0.1567, 0.2129]], "relaxed_in": "r²SCAN+U (U = 1 eV on Pu and 1.4 eV on Ti)", "starting_structure": "a calculated one from the Open Quantum Materials Database"}, "ground_state": {"method": "r²SCAN+U", "program": "our DFT code", "energy_above_hull_meV_per_atom": 99, "magnetic_order": "antiferromagnetic"}, "notes_on_the_results": {"notes": ["The remaining notes are on the crystal's structure and ground state.", "The crystal lies 99 meV per atom above another structure of this formula, one built by analogy in space group Fd-3m.", "The ground state's moments on plutonium are the spins alone, without the orbital moments that spin–orbit coupling brings. The real moments on plutonium, and their order, may be quite different, or they may vanish."]}, "run_times": {"this_property": ["Our DFT code, r²SCAN+U single point with Bader charges (11 atoms, 252 k-points, spin-polarised): 45 s on 16 vCPUs (Intel Xeon)."]}}